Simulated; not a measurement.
{"material": "amorphous As₄₀Te₄₅Se₁₅", "family": "infrared chalcogenide glasses", "design": {"base": "Te", "second": "Se", "second_percent": 15, "third": "As", "third_percent": 40, "fourth": null, "fourth_percent": 0}, "nominal_atomic_percent": {"As": 40.0, "Se": 15.0, "Te": 45.0}, "method": "One cell of this glass, which learned potentials quenched from the melt and DFT then relaxed. One cell's values scatter about the glass's. The melts were cooled under a load, which was chosen to bring six trial glasses near their measured densities. So fast a quench leaves more disorder than a real glass has, and the composition may really crystallise or unmix. VASP then calculated the cells in r²SCAN+rVV10 at one k-point, without spin. A cell counts as relaxed if no force is over 0.15 eV/Å. A learned potential proposes how the ions follow a strain or a field, and directions in which it slides are pinned. That can leave one cell's modulus a fifth too high. The moduli are Voigt's averages, an upper bound. Neighbours are counted within 0.4 Å of the sum of their covalent radii but not across four-membered rings, and their means are over the atoms. The mean bond length averages each kind of bond's median. The formation energy is from the elements' crystals and molecules, whose runs had their own cutoff and k-meshes, with no correction. The electrons' responses are plain r²SCAN's. The spectrum is of independent electrons on a finer mesh, with the empty bands raised by HSE06's shift. Tauc's line is fitted where α is 100,000 to 400,000 per cm. The index is at 1550 nm, from that spectrum alone. The index leaves out the defects' absorption, below the Tauc gap or under 0.25 eV in r²SCAN. A nearly gapless cell's index can be a fifth from the others'.", "check_against_measurements": {"summary": "Against measurements on chalcogenide films and glasses, this method's mean error, and its root-mean-square error in a change, were: density 3% low and 4% (32 cases, and 1 with no value); Young's modulus 14% low and 20% (32 cases); index 7% high and 11% (18 cases); dielectric constant κ 4% high and 24% (8 cases, and 2 with no value); Tauc gap 22% low and 29% (27 cases). Over amorphous materials of all sorts, they were 1% high and 2% for 50 bond lengths, and 1% high and 13% for 53 coordination numbers. Between like materials the Tauc gap did no better than predicting no change. There were too few cases to judge dielectric constant κ. No formation energy or thermal conductivity was compared.", "properties": {"density": {"bar": "met", "least_change_taken_as_resolved": "10%"}, "Young's modulus": {"bar": "missed, with an error in a change of 20%, against a bar of 13% and 44% for predicting no change", "least_change_taken_as_resolved": "22%"}, "refractive index": {"bar": "missed, with an error in a change of 11%, against a bar of 3.5% and 22% for predicting no change", "least_change_taken_as_resolved": "13%"}, "mean bond length": {"bar": "missed, with an error in a change of 2.7% among films, against a bar of 2% and 22% for predicting no change", "least_change_taken_as_resolved": "4%"}, "mean coordination number": {"bar": "missed, with an error in a change of 13% (15% among films), against a bar of 10% and 69% for predicting no change", "least_change_taken_as_resolved": "17%"}}, "failed": {"Tauc gap, between like materials": "an error in a change of 29%, against a bar of 9% and 24% for predicting no change"}}, "atoms_in_the_cell": {"As": 40, "Se": 15, "Te": 45}, "density_g_per_cm3": 5.133, "youngs_modulus_gpa": 17.326, "mean_coordination": 2.42, "mean_bond_length_angstrom": 2.598, "formation_energy_ev_per_atom": 0.089, "refractive_index": 4.104, "tauc_gap_ev": 0.658, "bulk_modulus_gpa": 14.429, "shear_modulus_gpa": 6.665, "hse06_gap_between_levels_at_gamma_ev": 0.924, "failures": ["It gave no response to a field. Its Born charges missed their sum rule by over 0.1 e an atom, as a stalled run's can, and it is left out."], "structure_from_the_learned_potential": {"cubic_cell_side_angstrom": 14.607, "positions_angstrom": {"As": [[8.361, 11.96, 9.335], [8.254, 3.015, 5.443], [12.805, 9.262, 10.243], [13.033, 13.518, 2.596], [10.839, 8.048, 11.132], [13.579, 3.346, 3.186], [5.926, 11.139, 7.58], [6.388, 4.262, 14.017], [9.42, 8.899, 14.376], [1.056, 4.003, 14.571], [9.201, 1.315, 7.033], [9.624, 8.172, 8.953], [14.523, 7.801, 11.284], [0.8, 12.944, 10.152], [4.631, 2.749, 0.299], [13.415, 4.714, 6.264], [2.488, 3.005, 12.71], [9.227, 14.267, 1.355], [3.913, 14.233, 5.041], [8.816, 1.897, 0.334], [1.801, 0.345, 3.941], [7.144, 4.348, 7.236], [7.374, 3.222, 11.984], [13.741, 5.923, 8.438], [2.049, 5.634, 6.528], [3.925, 6.522, 0.464], [1.707, 9.363, 1.127], [10.245, 10.175, 12.41], [14.319, 11.71, 8.275], [11.794, 13.994, 9.548], [14.18, 13.898, 7.096], [7.749, 10.372, 11.142], [5.55, 8.429, 1.318], [10.436, 5.676, 1.278], [10.065, 4.609, 4.877], [9.267, 11.009, 1.014], [1.863, 3.33, 5.581], [9.28, 2.314, 9.34], [5.17, 7.418, 7.069], [2.563, 13.846, 1.783]], "Se": [[2.299, 8.439, 3.291], [0.073, 2.864, 7.104], [4.055, 6.134, 5.349], [9.894, 10.482, 8.209], [8.945, 4.636, 8.819], [7.655, 1.056, 13.006], [1.319, 0.206, 8.717], [11.421, 3.479, 6.464], [9.144, 8.424, 3.505], [1.707, 7.175, 14.52], [14.265, 5.468, 2.308], [3.951, 10.116, 0.565], [13.352, 13.509, 11.315], [13.821, 4.441, 13.081], [0.869, 12.359, 1.186]], "Te": [[3.696, 2.229, 7.025], [11.918, 2.133, 9.738], [1.23, 10.011, 11.963], [10.859, 3.326, 2.585], [5.57, 11.445, 12.062], [2.293, 7.792, 8.732], [0.436, 12.887, 4.744], [12.579, 10.892, 2.599], [0.053, 1.907, 1.232], [4.993, 9.632, 5.634], [11.993, 5.281, 10.229], [4.568, 5.596, 12.714], [6.809, 0.346, 7.588], [8.104, 5.949, 2.376], [5.087, 1.888, 4.281], [3.999, 4.505, 2.188], [7.062, 12.786, 5.861], [11.51, 12.83, 6.29], [7.528, 10.302, 2.832], [13.235, 7.537, 13.605], [1.489, 0.51, 12.725], [7.107, 8.231, 9.81], [12.725, 10.297, 13.618], [4.4, 12.468, 3.153], [5.386, 14.287, 10.86], [3.174, 4.971, 8.859], [3.974, 14.209, 13.341], [12.829, 7.278, 3.47], [6.964, 8.226, 13.684], [1.915, 10.742, 7.207], [11.13, 14.541, 4.229], [9.694, 13.55, 11.03], [10.954, 10.308, 4.784], [11.531, 13.882, 0.173], [3.619, 9.068, 10.817], [7.535, 6.674, 6.11], [11.263, 2.217, 13.928], [7.622, 12.688, 14.443], [10.018, 4.855, 13.426], [5.999, 1.026, 1.73], [12.806, 8.284, 7.754], [0.871, 4.234, 11.006], [0.34, 8.516, 4.939], [5.4, 2.56, 10.338], [3.746, 12.575, 8.354]]}}, "structure_relaxed_by_dft": {"cubic_cell_side_angstrom": 14.752, "positions_angstrom": {"As": [[8.559, 11.861, 9.186], [8.403, 2.767, 5.612], [12.54, 9.273, 10.212], [13.209, 13.879, 2.693], [10.644, 8.04, 11.256], [13.834, 3.52, 3.211], [6.406, 10.957, 7.505], [6.552, 4.494, 14.302], [9.242, 9.05, 14.486], [1.013, 4.203, 14.612], [9.361, 1.113, 7.199], [9.438, 7.986, 9.036], [14.3, 7.936, 11.366], [1.058, 12.969, 10.133], [4.739, 2.933, 0.24], [13.587, 4.585, 6.439], [2.463, 3.1, 12.85], [9.289, 14.506, 1.52], [3.983, 14.675, 5.101], [8.972, 2.017, 0.436], [1.828, 0.559, 4.062], [7.242, 4.046, 7.42], [7.684, 3.46, 12.314], [13.782, 5.879, 8.604], [1.97, 5.648, 6.829], [3.943, 6.704, 0.402], [1.629, 9.404, 1.31], [10.115, 10.243, 12.482], [14.669, 11.706, 8.306], [12.018, 14.054, 9.424], [14.435, 14.011, 7.324], [7.681, 10.412, 11.022], [5.412, 8.65, 1.379], [10.576, 5.77, 1.469], [10.205, 4.464, 5.172], [9.462, 11.077, 1.15], [1.897, 3.324, 5.779], [9.427, 2.176, 9.516], [5.139, 7.328, 7.093], [2.568, 14.183, 1.882]], "Se": [[2.269, 8.26, 3.356], [0.12, 2.752, 7.309], [3.845, 6.111, 5.416], [9.871, 10.176, 8.044], [9.171, 4.47, 8.855], [7.945, 1.221, 13.161], [1.59, 0.048, 8.618], [11.671, 3.178, 6.498], [8.922, 8.308, 3.706], [1.752, 7.437, 14.579], [14.284, 5.616, 2.182], [3.785, 10.371, 0.799], [13.669, 13.553, 11.151], [13.946, 4.591, 13.062], [0.945, 12.703, 1.105]], "Te": [[3.926, 2.548, 7.289], [12.052, 2.003, 9.925], [0.955, 10.102, 11.919], [10.991, 3.428, 2.761], [5.513, 11.784, 11.476], [2.011, 8.41, 8.347], [0.591, 13.203, 4.961], [13.437, 11.238, 2.711], [0.101, 2.114, 1.234], [5.188, 9.531, 5.635], [12.046, 5.172, 10.373], [4.751, 5.763, 12.852], [6.929, 0.197, 7.622], [8.125, 6.252, 2.298], [5.177, 2.172, 4.192], [4.056, 4.658, 2.166], [7.147, 12.886, 5.79], [11.728, 12.486, 6.328], [7.637, 10.383, 2.919], [13.131, 7.721, 13.712], [1.53, 0.629, 12.761], [6.897, 8.274, 9.702], [12.411, 10.413, 13.862], [4.418, 12.828, 3.319], [5.473, 0.178, 11.048], [3.333, 4.751, 8.977], [4.064, 14.575, 13.458], [12.916, 7.433, 3.469], [6.679, 9.119, 13.892], [2.015, 10.907, 6.851], [11.311, 14.486, 4.487], [9.974, 13.365, 10.905], [11.372, 10.45, 4.424], [11.653, 14.131, 0.407], [3.138, 8.81, 10.825], [7.455, 6.376, 6.23], [11.453, 2.348, 14.249], [7.865, 12.833, 0.021], [10.206, 4.903, 13.761], [6.002, 1.149, 1.725], [12.629, 8.123, 7.8], [0.945, 4.365, 11.046], [0.286, 8.583, 4.964], [5.601, 2.942, 10.687], [4.328, 11.903, 8.86]]}}, "run_times": ["melt and quench on a learned NEP in LAMMPS, and an anneal on PET-MAD-S 1.6, 6 runs (100 atoms): 1,208 to 1,276 s each on 4 vCPUs (AMD EPYC).", "r²SCAN+rVV10 relaxation in VASP, 6 runs (100 atoms): 1,112 to 1,908 s each on 16 vCPUs (AMD EPYC, Intel Xeon).", "r²SCAN response to a field in VASP, 3 runs (100 atoms): 2,595 to 9,670 s each on 16 vCPUs (AMD EPYC).", "r²SCAN+rVV10 force constants in VASP, 2 runs (100 atoms): 475 to 1,415 s each on 16 vCPUs (Intel Xeon).", "r²SCAN+rVV10 elastic constants in VASP, 6 runs (100 atoms): 1,015 to 1,928 s each on 16 vCPUs (AMD EPYC, Intel Xeon).", "HSE06 levels in VASP, 4 runs (100 atoms): 191 to 318 s each on 16 vCPUs (AMD EPYC).", "r²SCAN optical spectrum in VASP, 4 runs (100 atoms): 684 to 1,162 s each on 16 vCPUs (AMD EPYC).", "r²SCAN response to a field in VASP, with no result: 198 s on 16 vCPUs (AMD EPYC)."]}